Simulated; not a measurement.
{"formula": "La2ZnNiO6", "space_group": "C2/m", "property": "orbital make-up of the electronic states", "method": {"name": "r²SCAN+U (U = 2.4 eV on Ni), with Löwdin's projections of the states", "program": "our DFT code", "known_error": "In our tests on eleven compounds of Cr to Ni, VASP's U, which acts on other orbitals than our DFT code's, gave the d states 1 to 9 points more of the valence edge, in one made the lowest empty state another band's, and moved the d states' centre up by up to 0.4 eV and the anion's p down by up to 0.6 in the five where those were compared, while another choice of orbitals often changes a share by 10 to 60% of itself."}, "notes": ["Our DFT code projects the states on free atoms' orbitals, made orthogonal by Löwdin's method, and our own script averages over energy, so counts and shares are approximate.", "A shell's centre is the mean energy of the middle 80% of its filled states, over all its element's atoms, and its marks are the means around their 10% and 90% points. Its count includes its share of the bonds, so a formally empty shell has one too.", "What a shell has below the lowest energy that is counted, as in the 2s bands of N, O and F, is left out, so its count can be short.", "In our tests against measurement (in arXiv:1505.05245 and arXiv:2007.11150), r²SCAN put the d states of Zn and Cd 1.6 to 3.2 eV too high.", "Energies are from the valence-band top, and states are counted down to −12 eV, or −17 for Zn 3d. A shell may have gaps between its marks, so its centre is a mean and needn't be a level. Weight in a distant band can pull a mark far out, and the centre too.", "The U lowers the filled states of the shell that it acts on and raises the empty ones, so these figures depend on its size.", "The shares of the highest filled and the lowest empty state are means over any states that are degenerate with them. Those within 0.3 eV can differ, since a flatter band nearby can outweigh that state.", "The rest of the states lies in shells that aren't named, such as most elements' outer s, or in no orbital, as between the atoms. Most metals' empty p shells aren't projected on, so their neighbours' counts and shares take in part of that weight.", "The d shell of La is wide enough to take in part of the neighbours' states, so its weight in the filled states can be too high.", "The f shell of La is empty in the free atom, so its count is mixed in from other states, and its weight in the filled states depends much on the projection.", "The remaining notes are on the crystal's structure and ground state.", "In a compound of low-spin Fe, Co or Ni without moments, the gap in r²SCAN+U can be too wide as well as too narrow."], "structure": {"cell": {"a": 9.423, "b": 5.426, "c": 5.522, "beta": 125.44}, "sites": [["La", "4i", 0.2491, 0, 0.7453], ["Zn", "2a", 0, 0, 0], ["Ni", "2d", 0, 0.5, 0.5], ["O", "4i", 0.2601, 0, 0.1945], ["O", "8j", 0.0357, 0.2581, 0.2974]], "relaxed_in": "r²SCAN+U (U = 2.4 eV on Ni)", "starting_structure": "a calculated one from the Alexandria database"}, "values": {"filled_shells": {"La 5d": {"electrons_per_atom": 1.1, "centre_eV": -2.58, "lower_mark_eV": -5.1, "upper_mark_eV": -0.9}, "La 4f": {"electrons_per_atom": 0.2, "centre_eV": -1.73, "lower_mark_eV": -4.5, "upper_mark_eV": -0.6}, "Zn 3d": {"electrons_per_atom": 9.9, "centre_eV": -4.93, "lower_mark_eV": -5.8, "upper_mark_eV": -2.2}, "Ni 3d": {"electrons_per_atom": 8.0, "centre_eV": -3.53, "lower_mark_eV": -5.1, "upper_mark_eV": -1.0}, "O 2p": {"electrons_per_atom": 4.9, "centre_eV": -2.25, "lower_mark_eV": -5.2, "upper_mark_eV": -0.5}}, "shares_within_0.3_eV_of_the_valence_band_top_percent": {"O 2p": 86, "Zn 3d": 8, "Ni 3d": 2, "La 5d": 1, "La 4f": 1, "the rest": 2}, "shares_within_0.3_eV_of_the_conduction_band_bottom_percent": {"Ni 3d": 50, "O 2p": 34, "La 5d": 1, "La 4f": 1, "Zn 3d": 1, "the rest": 13}, "shares_of_the_highest_filled_state_percent": {"O 2p": 88, "Zn 3d": 10, "the rest": 2}, "shares_of_the_lowest_empty_state_percent": {"Ni 3d": 54, "O 2p": 28, "La 4f": 1, "La 5d": 1, "Zn 3d": 1, "the rest": 15}}, "ground_state": {"method": "r²SCAN+U", "program": "our DFT code", "energy_above_hull_meV_per_atom": 2, "magnetic_order": "none"}, "run_times": {"this_property": ["Our DFT code, r²SCAN+U single point with density of states (10 atoms, 6×6×6 k-mesh, 13×13×13 k-mesh for the density of states): 25 s on 16 vCPUs (AMD EPYC)."]}}